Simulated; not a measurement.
{"series": "Competing phases: rutile TiO₂ with 1 Be for Ti in 16 formula units, made neutral, in the lowest arrangement found, stress-free", "what_changes": "what makes it neutral", "about": "These values are gathered from the members' own records, and the series may have further members that aren't given here. A pair of members is compared in the methods that have both. The methods disagree on it if two put it in opposite orders, each by more than any stated margin, and it's otherwise too close to tell if one is within that margin. Signs are counted likewise. A percentage is null where the mean size is within the margin. Agreement between methods doesn't show that they're right.", "quantities": [{"quantity": "the anatase phase's energy over the rutile one's, in meV per formula unit", "methods_and_checks": ["DFT in VASP at 0 K, in small ordered cells, from structures that the learned potential PET-MAD proposed. Each functional has its own relaxations, but for HSE06, which is on the r²SCAN+rVV10 structures. Of the checks against measurements that bear on such cells, r²SCAN+rVV10 passed none and missed 1, as the members' records say. A doped cell is one arrangement in one shape of cell, either of which can decide the sign of a change. Every method here puts undoped anatase, brookite and α-PbO₂-type TiO₂ below rutile, though all three are measured to lie above it."], "members": [{"member": "1 O vacancy", "note": "The rutile cell is partly rebuilt, since its framework has 1 bond that the ideal phase lacks. ", "r²SCAN+rVV10": 28.2, "PBEsol": -21.3, "LDA": 4.0, "HSE06": -51.9}, {"member": "1 W for Ti", "note": "The rutile cell is partly rebuilt, since its framework has 1 bond that the ideal phase lacks. ", "r²SCAN+rVV10": 29.5, "PBEsol": -19.5, "LDA": 6.0, "HSE06": -49.7}, {"member": "1 interstitial Be", "note": "The rutile cell is partly rebuilt, since its framework has 1 bond that the ideal phase lacks. ", "r²SCAN+rVV10": 84.4, "PBEsol": 22.1, "LDA": 52.9, "HSE06": 3.5}, {"member": "2 F for O", "note": "The rutile cell is partly rebuilt, since its framework has 1 bond that the ideal phase lacks. ", "r²SCAN+rVV10": 22.8, "PBEsol": -28.7, "LDA": -5.8, "HSE06": -55.5}, {"member": "2 Sb for Ti", "note": "The rutile cell is partly rebuilt, since its framework has 1 bond that the ideal phase lacks. ", "r²SCAN+rVV10": 61.5, "PBEsol": 8.5, "LDA": 36.9, "HSE06": -19.7}, {"member": "2 Ta for Ti", "note": "The rutile cell is partly rebuilt, since its framework has 1 bond that the ideal phase lacks. ", "r²SCAN+rVV10": 36.6, "PBEsol": -13.8, "LDA": 11.7, "HSE06": -43.3}, {"member": "2 interstitial H", "note": "The rutile cell is partly rebuilt, since its framework has 1 bond that the ideal phase lacks. ", "r²SCAN+rVV10": 28.5, "PBEsol": -20.9, "LDA": 2.2, "HSE06": -50.0}], "agreement": {"margin": 1.5, "all methods": {"on_each_member's_sign": {"agree": 1, "disagree": 6}, "on_each_pair's_order": {"agree": 18, "disagree": 1, "too_close_to_tell": 2}}, "PBEsol against r²SCAN+rVV10": {"on_each_member's_sign": {"agree": 2, "disagree": 5}, "on_each_pair's_order": {"agree": 18, "disagree": 0, "too_close_to_tell": 3}, "mean_difference": -52.2, "mean_absolute_difference_as_percent_of_the_mean_size": 125.2, "mean_absolute_difference_in_changes_between_members_as_percent_of_their_mean_size": 18.9}, "LDA against r²SCAN+rVV10": {"on_each_member's_sign": {"agree": 6, "disagree": 1}, "on_each_pair's_order": {"agree": 18, "disagree": 0, "too_close_to_tell": 3}, "mean_difference": -26.2, "mean_absolute_difference_as_percent_of_the_mean_size": 63.0, "mean_absolute_difference_in_changes_between_members_as_percent_of_their_mean_size": 13.3}, "HSE06 against r²SCAN+rVV10": {"on_each_member's_sign": {"agree": 1, "disagree": 6}, "on_each_pair's_order": {"agree": 18, "disagree": 0, "too_close_to_tell": 3}, "mean_difference": -79.7, "mean_absolute_difference_as_percent_of_the_mean_size": 191.5, "mean_absolute_difference_in_changes_between_members_as_percent_of_their_mean_size": 5.5}}}, {"quantity": "the α-PbO₂-type phase's energy over the rutile one's, in meV per formula unit", "methods_and_checks": ["DFT in VASP at 0 K, in small ordered cells, from structures that the learned potential PET-MAD proposed. Each functional has its own relaxations, but for HSE06, which is on the r²SCAN+rVV10 structures. Of the checks against measurements that bear on such cells, r²SCAN+rVV10 passed none and missed 1, as the members' records say. A doped cell is one arrangement in one shape of cell, either of which can decide the sign of a change. Every method here puts undoped anatase, brookite and α-PbO₂-type TiO₂ below rutile, though all three are measured to lie above it."], "members": [{"member": "1 O vacancy", "note": "The rutile cell is partly rebuilt, since its framework has 1 bond that the ideal phase lacks. The α-PbO₂-type cell is partly rebuilt, since its framework has 1 bond that the ideal phase lacks.", "r²SCAN+rVV10": 11.8, "PBEsol": 15.0, "LDA": 6.2, "HSE06": 31.7}, {"member": "1 W for Ti", "note": "The rutile cell is partly rebuilt, since its framework has 1 bond that the ideal phase lacks. The α-PbO₂-type cell is partly rebuilt, since its framework has 1 bond that the ideal phase lacks.", "r²SCAN+rVV10": -8.9, "PBEsol": -2.5, "LDA": -12.5, "HSE06": 13.9}, {"member": "2 F for O", "note": "The rutile cell is partly rebuilt, since its framework has 1 bond that the ideal phase lacks. The α-PbO₂-type cell is partly rebuilt, since its framework has 1 bond that the ideal phase lacks.", "r²SCAN+rVV10": -10.8, "PBEsol": -4.8, "LDA": -14.3, "HSE06": 8.7}, {"member": "2 Sb for Ti", "note": "The rutile cell is partly rebuilt, since its framework has 1 bond that the ideal phase lacks. The α-PbO₂-type cell is partly rebuilt, since its framework has 1 bond that the ideal phase lacks.", "r²SCAN+rVV10": -3.6, "PBEsol": 0.6, "LDA": -8.2, "HSE06": 16.7}, {"member": "2 Ta for Ti", "note": "The rutile cell is partly rebuilt, since its framework has 1 bond that the ideal phase lacks. The α-PbO₂-type cell is partly rebuilt, since its framework has 1 bond that the ideal phase lacks.", "r²SCAN+rVV10": -9.7, "PBEsol": -3.3, "LDA": -12.9, "HSE06": 12.8}], "agreement": {"margin": 1.5, "all methods": {"on_each_member's_sign": {"agree": 1, "disagree": 4}, "on_each_pair's_order": {"agree": 8, "disagree": 0, "too_close_to_tell": 2}}, "PBEsol against r²SCAN+rVV10": {"on_each_member's_sign": {"agree": 4, "disagree": 0, "too_close_to_tell": 1}, "on_each_pair's_order": {"agree": 8, "disagree": 0, "too_close_to_tell": 2}, "mean_difference": 5.24, "mean_absolute_difference_as_percent_of_the_mean_size": 58.5, "mean_absolute_difference_in_changes_between_members_as_percent_of_their_mean_size": 16.8}, "LDA against r²SCAN+rVV10": {"on_each_member's_sign": {"agree": 5, "disagree": 0}, "on_each_pair's_order": {"agree": 8, "disagree": 0, "too_close_to_tell": 2}, "mean_difference": -4.1, "mean_absolute_difference_as_percent_of_the_mean_size": 45.8, "mean_absolute_difference_in_changes_between_members_as_percent_of_their_mean_size": 11.5}, "HSE06 against r²SCAN+rVV10": {"on_each_member's_sign": {"agree": 1, "disagree": 4}, "on_each_pair's_order": {"agree": 8, "disagree": 0, "too_close_to_tell": 2}, "mean_difference": 21.0, "mean_absolute_difference_as_percent_of_the_mean_size": 234.4, "mean_absolute_difference_in_changes_between_members_as_percent_of_their_mean_size": 17.9}}}]}